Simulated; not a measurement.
{"formula": "Y2PdPt2", "space_group": "P4/mbm", "property": "relaxed structure and formation energy", "method": {"name": "r²SCAN", "program": "our DFT code", "known_error": "On alloys and other crystals with few anions or none in our tests, it missed measured formation enthalpies by 0.05 eV per atom and volumes by 1.5% on average. Its competing phases and elements may have used any of our builds. Put on one zero, their energies agreed within 0.13 meV per atom in nine of ten, but about one magnetic run in fifty ended in another state."}, "notes": ["A learned potential took the relaxation's first steps, and DFT finished it. No distortion of lower symmetry was looked for, except any that an order of spins or orbitals brings, so the crystal may be unstable against one.", "The values with spin–orbit coupling rest on a further run, with no atom moved. All the others leave it out. In our tests on six compounds, our DFT code and VASP differed by 0.01 eV per atom on average in the coupling's effect on the formation energy.", "The hull is built from a list of measured and predicted phases of these elements, in the same method. Most of those were relaxed by a learned potential and then loosely by DFT, which in a few left the potential's cell as it was.", "In our tests the cohesive energies of 22 transition metals missed by 0.4 eV per atom on average, and a compound carries its elements' errors in proportion.", "The states at the Fermi level are averaged over about 0.1 eV.", "The formation energy is relative to hcp Y (ferromagnetic in r²SCAN, unlike the real metal; the moments lower that metal by about 40 meV per Y atom), fcc Pd (ferromagnetic in r²SCAN, unlike the real metal; the moments lower that metal by about 10 meV per Pd atom) and fcc Pt.", "Our list of phases has no other structure of this formula, so none was compared."], "structure": {"cell": {"a": 7.498, "c": 3.697}, "sites": [["Y", "4g", 0.1736, 0.6736, 0], ["Pd", "2b", 0, 0, 0.5], ["Pt", "4h", 0.3697, 0.8697, 0.5]], "relaxed_in": "r²SCAN", "before_relaxation": {"source": "a calculated one from the Alexandria database", "space_group": "P4/mbm", "cell": {"a": 7.538, "c": 3.731}, "sites": [["Y", "4g", 0.1732, 0.6732, 0], ["Pd", "2b", 0, 0, 0.5], ["Pt", "4h", 0.3699, 0.8699, 0.5]]}}, "values": {"formation_energy_eV_per_atom": -1.125, "energy_above_hull_meV_per_atom": 76, "cohesive_energy_eV_per_atom": 5.87, "band_gap_eV": 0.0, "states_at_fermi_level_per_eV_per_atom": 0.42, "unenhanced_sommerfeld_coefficient_mJ_per_K2_per_mol_of_atoms": 1.0, "density_g_per_cm3": 10.78, "volume_Å3_per_atom": 20.78, "magnetic_order": "none", "formation_energy_with_spin_orbit_eV_per_atom": -1.091, "band_gap_with_spin_orbit_eV": 0.0, "states_at_fermi_level_with_spin_orbit_per_eV_per_atom": 0.43, "dimensions_of_bonding": 3, "is_polar": false, "nearest_neighbours_Å": {"Pt–Pt": 2.76, "Y–Pt": 2.78, "Pd–Pt": 2.94}, "neighbours": {"Y": "6 Pt (2 at 2.78 and 4 at 2.95 Å), 4 Pd at 3.33 Å and 3 Y (1 at 3.68 and 2 at 3.70 Å)", "Pd": "4 Pt at 2.94 Å and 8 Y at 3.33 Å", "Pt": "1 Pt at 2.76 Å, 6 Y (2 at 2.78 and 4 at 2.95 Å) and 2 Pd at 2.94 Å"}, "shortest_distances_of_other_pairs_Å": {"Pd–Pd": 3.7}, "lowest_mixture_of_other_formulas": [{"formula": "Y3Pt4", "space_group": "R-3", "share_of_atoms": 0.467, "formation_energy_eV_per_atom": -1.296, "structure_is_by_analogy": true}, {"formula": "YPd3", "space_group": "Pm-3m", "share_of_atoms": 0.267, "formation_energy_eV_per_atom": -0.883, "structure_is_from": "the Materials Project"}, {"formula": "YPt", "space_group": "Pnma", "share_of_atoms": 0.267, "formation_energy_eV_per_atom": -1.351, "structure_is_from": "the Materials Project"}], "energy_above_that_mixture_meV_per_atom": 76}, "notes_on_the_results": {"notes": ["No lower state came from starting with parallel or opposed spins."]}, "run_times": {"relaxation_and_ground_state": ["The learned potential PET-MAD, first guess at the structure, which DFT may not use (10 atoms): 11 s on 4 vCPUs (AMD EPYC).", "Our DFT code, r²SCAN single point, 8 runs (10 atoms): from 12 s (160 k-points, light settings) to 25 s (448 k-points) on 4 vCPUs (Intel Xeon), summing to 2.2 min.", "Our DFT code, r²SCAN single point, 4 runs (20 atoms, spin-polarised, light settings): from 17 s (96 k-points) to 31 s (80 k-points) on 16 vCPUs (Intel Xeon), summing to 99 s.", "Our DFT code, r²SCAN relaxation (10 atoms, 180 k-points, 5 steps): 25 s on 4 vCPUs (Intel Xeon).", "Our DFT code, r²SCAN relaxation (10 atoms, 448 k-points, 4 steps): 17 s on 16 vCPUs (Intel Xeon).", "Our DFT code, r²SCAN single point with band energies (10 atoms, 216 k-points, bands at 128 k-points): 18 s on 16 vCPUs (Intel Xeon).", "Our DFT code, r²SCAN single point with density of states (10 atoms, 108 k-points, 864-point k-mesh for the density of states): 27 s on 4 vCPUs (Intel Xeon).", "Our DFT code, r²SCAN+SOC single point with density of states (10 atoms, 108 k-points, 864-point k-mesh for the density of states): 31 s on 16 vCPUs (Intel Xeon).", "Together these used 57 vCPU-minutes."]}}